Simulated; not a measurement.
{"formula": "Rb3Pd2F7", "space_group": "I4/mmm", "property": "magnetic ground state among collinear orders", "method": {"name": "r²SCAN", "program": "dft", "known_error": "On insulators without a U in our tests, it told rightly whether a magnet has a net moment or is an antiferromagnet in 124 of 135, missed measured ordered moments by 0.4 μB on average, and gave an order to 9 of 22 that really have none. Its competing phases and elements may have used any of our builds. Put on one zero, their energies agreed within 0.13 meV per atom in nine of ten, but about one magnetic run in fifty ended in another state."}, "notes": ["The moments are spins alone, and a site's is that within a sphere whose radius is about 0.4 of its atom's shortest bond.", "A label such as F2 counts that element's sites, in the structure's order."], "caution": "Some of these results are doubtful; see the notes after them.", "structure": {"cell": {"a": 4.303, "c": 22.366}, "sites": [["Rb", "2a", 0, 0, 0], ["Rb", "4e", 0, 0, 0.1837], ["Pd", "4e", 0, 0, 0.4035], ["F", "2b", 0, 0, 0.5], ["F", "4e", 0, 0, 0.3072], ["F", "8g", 0, 0.5, 0.0951]], "relaxed_in": "r²SCAN", "starting_structure": "a calculated one from the Alexandria database"}, "values": {"magnetic_order": "antiferromagnetic", "kind_of_order_is_decided_in_this_method": true, "net_moment_μB_per_formula_unit": 0.0, "site_moments_μB": {"Pd": [1.25, -1.25], "F2": [0.08, -0.08]}, "list_of_orders": [{"order": "the ground state's order (spins opposed in all of the Pd–Pd pairs at 4.34 Å, all at 4.38 Å and half at 7.47 Å)", "energy_meV_per_magnetic_atom": -312}, {"order": "spins opposed in all of the Pd–Pd pairs at 4.34 Å, none at 4.38 Å and half at 7.47 Å", "energy_meV_per_magnetic_atom": -264}, {"order": "spins opposed in half of the Pd–Pd pairs at 4.34 Å, all at 4.38 Å and half at 7.47 Å", "energy_meV_per_magnetic_atom": -193}, {"order": "spins opposed in half of the Pd–Pd pairs at 4.34 Å, none at 4.38 Å and half at 7.47 Å", "energy_meV_per_magnetic_atom": -137}, {"order": "parallel spins", "energy_meV_per_magnetic_atom": 0}]}, "ground_state": {"method": "r²SCAN", "program": "dft", "energy_above_hull_meV_per_atom": 7}, "notes_on_the_results": {"notes": ["By their coarse meshes of k-points, the list's energies can be several meV off.", "Spins are opposed in all of the Pd–Pd pairs at 4.31 Å and in none at 6.09 Å. The pairs that F bridges at over 140° are Pd–F–Pd at 4.31 Å (178 to 180°), all opposed.", "This is the lowest state found from nine collinear starts. The list's distances and energies, per Pd, are from rougher runs with fewer k-points, on the structure relaxed from parallel spins. With the two compared states relaxed and with the full k-points, this state lies 325 meV per Pd below parallel spins. The list leaves out further states, from −62 up. In the list, the state at 0 is a metal.", "Without a U, the gap in r²SCAN of a compound with moments on an open d shell can be several times too narrow."]}}